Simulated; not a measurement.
{"material": "amorphous Ge₂₇As₂₂Se₅₁", "nominal_atomic_percent": {"As": 22.0, "Ge": 27.0, "Se": 51.0}, "how_its_cells_were_made": "A learned potential (a NEP) cooled 6 melts of about 100 atoms (starting temperature 1200 K) at 0.7 K/ps, under 0.3 GPa, and another, PET-MAD, annealed them. VASP, in r²SCAN+rVV10 without spin, then relaxed each glass's atoms and volume at 0 K. The melts were cooled under a load, which was chosen to bring six trial glasses near their measured densities. So fast a quench leaves more disorder than a real glass has, and the composition may really crystallise or unmix.", "cells": 6, "density": {"method": "The volume that VASP's r²SCAN+rVV10 gave after the learned potential's quench.", "known_error": "It was about 4% under the measured density in 32 chalcogenide glasses and films.", "g_per_cm3": 4.48}, "thermal_conductivity": {"method": "Calculated by the harmonic theory of Allen and Feldman, in r²SCAN+rVV10 without spin, by our plane-wave PAW DFT code. That relaxed each cell's atoms again at its volume, to 0.003 eV/Å, and found its force constants by perturbation theory, at 300 eV and Γ. They were interpolated to 4×4×4 wavevectors, with the long-ranged forces of the Born charges. A mode's diffusivity sums its couplings to the others by the heat flux, and we gave that sum's delta function a Gaussian's standard deviation of 0.42 to 0.43 meV, which is four spacings of the lower half of the modes. The modes have Bose–Einstein statistics, and the structure is frozen at every temperature. Anharmonicity, the long free paths of sound waves, any electrons' heat and a film's interfaces are left out.", "known_error": "It usually reads low, and it failed its check on changes. For about 35 chalcogenide glasses and films at room temperature, it gave a median of about 0.75 of the measured value, and 0.6 to 1.15 for eight in ten. Most bulk selenides read about 0.7, as did Ge₂Sb₂Te₅, the best-measured film, while one laboratory's films and two Te-rich glasses mostly read high. It followed the changes among bulk Ge–Ga–Se glasses, but among like tellurides it did worse than assuming none. Other temperatures are unchecked, and many such glasses soften or crystallise below 600 K.", "numerical_tests": "In tests on about ten chalcogenide cells, another k-point moved the value at 300 K by up to 4%, and the recommended 500 eV by about 1% at most. Leaving out the Born charges' forces lowered it by 2 to 6%. VASP's force constants, with our own sum, gave 7% more in one cell. Twice the atoms moved GeSe₂'s by −1 ± 3%.", "at_300_k_w_per_m_k": 0.165, "its_standard_error_over_the_cells": 0.003, "by_cell_at_300_k_w_per_m_k": {"1": 0.165, "2": 0.157, "3": 0.154, "4": 0.172, "5": 0.17, "6": 0.174}, "thermal_diffusivity_at_300_k_mm2_per_s": 0.12, "by_temperature_w_per_m_k": {"100 K": 0.146, "150 K": 0.157, "200 K": 0.161, "250 K": 0.164, "300 K": 0.165, "400 K": 0.167, "500 K": 0.168, "600 K": 0.168}}, "minimum_thermal_conductivity": {"method": "Cahill and Pohl's formula, for comparison, with the speeds of sound from Voigt's averages of VASP's r²SCAN+rVV10 elastic constants. For those a learned potential proposed how the ions follow a strain.", "known_error": "It reads high. For about 35 chalcogenides, the value at 300 K was a median 1.3 times the measured one, and 1.1 to 2.1 for eight in ten. Such cells' Young's moduli average about 14% under the measured ones, so the speeds are probably a little low.", "longitudinal_and_transverse_speeds_km_per_s": [2.54, 1.39], "at_300_k_w_per_m_k": 0.31, "at_high_temperature_w_per_m_k": 0.32}, "thermodynamics": {"method": "Our harmonic sums over the same r²SCAN+rVV10 modes of our DFT code, at constant volume.", "known_error": "They weren't checked against measurements. They leave out anharmonicity, expansion, the glass transition and the configurational entropy.", "heat_capacity_j_per_g_k": {"100 K": 0.22, "150 K": 0.266, "200 K": 0.289, "250 K": 0.301, "300 K": 0.309, "400 K": 0.316, "500 K": 0.32, "600 K": 0.322}, "vibrational_entropy_at_300_k_j_per_k_and_mole_of_atoms": 39.3, "zero_point_energy_mev_per_atom": 28.2}, "vibrations": {"method": "Our sums over the same harmonic r²SCAN+rVV10 modes and Allen–Feldman diffusivities of our DFT code, with the cells pooled. A participation ratio is 1 where all atoms share a mode's energy equally.", "known_error": "They weren't checked against measurements. In four cells of various glasses, VASP's wavenumbers agreed within about 5 cm⁻¹ (root mean square). So small a cell describes the lowest band poorly, and overstates a localised mode's participation ratio.", "columns": ["per cent of the modes", "their mean diffusivity in mm²/s", "per cent of the conductivity at 300 K", "their mean participation ratio at Γ", "per cent of the infrared intensity at Γ, by the Born charges of every cell"], "by_wavenumber_per_cm": {"0 to 20": [1.6, 0.564, 8.2, 0.34, 0.3], "20 to 40": [6.9, 0.332, 20.2, 0.45, 1.0], "40 to 60": [9.4, 0.237, 19.7, 0.46, 1.5], "60 to 80": [10.7, 0.183, 17.2, 0.44, 2.5], "80 to 100": [10.0, 0.142, 12.4, 0.47, 3.5], "100 to 120": [8.4, 0.108, 7.9, 0.43, 4.0], "120 to 140": [5.9, 0.068, 3.5, 0.33, 3.0], "140 to 160": [2.6, 0.025, 0.6, 0.14, 3.2], "160 to 180": [3.2, 0.023, 0.6, 0.13, 5.4], "180 to 200": [5.1, 0.023, 1.0, 0.14, 6.9], "200 to 220": [5.5, 0.023, 1.1, 0.14, 10.3], "220 to 240": [7.1, 0.025, 1.4, 0.15, 14.6], "240 to 260": [8.0, 0.044, 2.8, 0.21, 20.0], "260 to 280": [7.3, 0.04, 2.3, 0.2, 11.2], "280 to 300": [5.3, 0.027, 1.1, 0.13, 7.6], "300 to 320": [2.6, 0.017, 0.3, 0.09, 4.2], "320 to 340": [0.2, 0.004, 0.0, 0.03, 0.9]}}, "dielectric_response": {"method": "Perturbation theory in r²SCAN+rVV10 by our DFT code, on one shifted k-point, with the ions' part from the harmonic modes at Γ. One soft mode can dominate that part in a cell, so these are medians over every cell.", "known_error": "These weren't checked against measurements, and defect levels in a quenched cell's gap can inflate them. In 99 chalcogenide cells the electronic constant was a median 6% above that of a method in VASP, and the static one 9%. In cells 2, 3 and 5, the program warned that the k-points may be too few for this response.", "electronic_dielectric_constant": 8.63, "static_dielectric_constant": 12.6, "mean_born_charges_e": {"As": 0.58, "Ge": 2.2, "Se": -1.41}}, "run_times": ["r²SCAN+rVV10 relaxation, perturbation theory with a field and Allen–Feldman sums in our DFT code, 6 runs (100 atoms): 971 to 1,204 s each on 16 vCPUs (AMD EPYC)."]}